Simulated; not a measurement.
{"formula": "PbPaF6", "space_group": "Fm-3m", "property": "band gap", "method": {"name": "HSE06, without phonons or spin–orbit coupling", "program": "dft", "known_error": "We have no test on such magnets, and in our tests on four magnetic dioxides of actinides HSE06 missed the measured gap by 0.3 eV on average."}, "notes": ["Spin–orbit coupling, which is left out, may narrow this gap.", "In our tests on 186 insulators with lead, it took 0.3 eV off the gap in the median, and up to 1.4.", "The remaining notes are on the crystal's structure and ground state.", "Few compounds of Pa have been made, so a missing competing phase is likelier than usual.", "A partly filled 5f shell has several states in r²SCAN, and a calculation can end in one that is up to 0.1 eV per atom above the lowest, with another gap and another ranking of the magnetic orders.", "r²SCAN puts the filled 5f levels of protactinium too high and the empty ones too low, so the real gap may be much wider than r²SCAN's, as it was by 1.5 to 2 eV in our tests of three dioxides.", "r²SCAN can choose the wrong magnetic order, or give one to a crystal that really has none."], "caution": "The crystal's structure or ground state is in some doubt; see the notes after the results.", "structure": {"cell": {"a": 9.316}, "sites": [["Pb", "4a", 0, 0, 0], ["Pa", "4b", 0.5, 0.5, 0.5], ["F", "24e", 0.2636, 0, 0]], "relaxed_in": "r²SCAN", "starting_structure": "a calculated one from the Open Quantum Materials Database"}, "values": {"band_gap_eV": 3.53, "gap_type": "direct", "valence_top_at": "X", "conduction_bottom_at": "X", "least_direct_gap_eV": 3.53, "band_gap_with_spin_orbit_eV": null, "sizes_of_the_largest_moments_within_atomic_spheres_μB": {"Pa": 0.79}}, "ground_state": {"method": "r²SCAN", "program": "dft", "energy_above_hull_meV_per_atom": 72, "band_gap_eV": 1.58, "band_gap_with_spin_orbit_eV": 0.93, "magnetic_order": "ferromagnetic", "kind_of_order_is_decided_in_this_method": false}, "notes_on_the_results": {"notes": ["Both edges belong to the majority spin.", "The valence bands are as high at W, to within 0.01 eV.", "HSE06 with spin–orbit coupling isn't set up here for magnets. The change that the coupling makes in r²SCAN would leave a gap of 2.88 eV, but what it does to this partly filled shell there needn't hold in HSE06.", "The remaining notes are on the crystal's structure and ground state.", "The ground state's moments on protactinium are the spins alone, without the orbital moments that spin–orbit coupling brings. The real moments on protactinium, and their order, may be quite different, or they may vanish.", "The magnetic order is undecided, since the lowest states are too close to rank with confidence.", "The gap depends on the order: in r²SCAN and on the same k-points, another state, with opposed spins and no net moment, has a gap that is 0.13 eV wider."]}, "run_times": {"this_property": ["HSE06 single point with band energies, 2 runs (8 atoms, 4×4×4 k-mesh, bands at 1 k-point, spin-polarised): 25 to 46 s each on 16 vCPUs.", "PBEsol+U single point, 2 runs (8 atoms, 16 k-points, spin-polarised): 4 to 6 s each on 4 vCPUs (Intel Xeon).", "PBEsol+U search for the lowest filling of the orbitals (8 atoms, 16 k-points, spin-polarised, light settings): 8 s on 4 vCPUs (Intel Xeon).", "Together these used 20 vCPU-minutes."]}}